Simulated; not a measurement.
{"formula": "SnVO2", "space_group": "C2/m", "property": "orbital make-up of the electronic states", "method": {"name": "r²SCAN+U (U = 1 eV on V), with Löwdin's projections of the states", "program": "our DFT code", "known_error": "In our tests on eleven compounds of Cr to Ni, VASP's U, which acts on other orbitals than our DFT code's, gave the d states 1 to 9 points more of the valence edge, in one made the lowest empty state another band's, and moved the d states' centre up by up to 0.4 eV and the anion's p down by up to 0.6 in the five where those were compared, while another choice of orbitals often changes a share by 10 to 60% of itself."}, "notes": ["Our DFT code projects the states on free atoms' orbitals, made orthogonal by Löwdin's method, and our own script averages over energy, so counts and shares are approximate.", "A shell's centre is the mean energy of the middle 80% of its filled states, over all its element's atoms, and its marks are the means around their 10% and 90% points. Its count includes its share of the bonds, so a formally empty shell has one too.", "What a shell has below the lowest energy that is counted, as in the 2s bands of N, O and F, is left out, so its count can be short.", "Energies are from the Fermi level, and states are counted down to −12 eV, or −17 for Sn 5s. A shell may have gaps between its marks, so its centre is a mean and needn't be a level. Weight in a distant band can pull a mark far out, and the centre too.", "The U lowers the filled states of the shell that it acts on and raises the empty ones, so these figures depend on its size.", "Densities of states are of both spins, and are converged to about 5%, except beside narrow peaks and in dips. Those at the Fermi level are averaged over about 0.1 eV, so beside a steep edge they take in its tail.", "The rest of the states lies in shells that aren't named, such as most elements' outer s, or in no orbital, as between the atoms. Most metals' empty p shells aren't projected on, so their neighbours' counts and shares take in part of that weight.", "These states are calculated without spin–orbit coupling, which would split Sn 5p.", "The remaining notes are on the crystal's structure and ground state.", "r²SCAN+U can choose the wrong magnetic order, or give one to a crystal that really has none.", "With a U, an order of the d orbitals can distort a crystal far more than it really does."], "caution": "The crystal's structure or ground state is in some doubt; see the notes after the results.", "structure": {"cell": {"a": 5.453, "b": 3.03, "c": 6.817, "beta": 104.52}, "sites": [["Sn", "2a", 0, 0, 0], ["V", "2d", 0, 0.5, 0.5], ["O", "4i", 0.1127, 0, 0.3468]], "relaxed_in": "r²SCAN+U (U = 1 eV on V)", "starting_structure": "a calculated one from the Alexandria database"}, "values": {"filled_shells": {"Sn 5s": {"electrons_per_atom": 1.5, "centre_eV": -6.65, "lower_mark_eV": -10.4, "upper_mark_eV": -1.2}, "Sn 5p": {"electrons_per_atom": 1.8, "centre_eV": -4.65, "lower_mark_eV": -9.0, "upper_mark_eV": -1.0}, "V 3d": {"electrons_per_atom": 3.1, "centre_eV": -2.87, "lower_mark_eV": -6.3, "upper_mark_eV": -0.8}, "O 2p": {"electrons_per_atom": 5.0, "centre_eV": -4.95, "lower_mark_eV": -6.8, "upper_mark_eV": -2.9}}, "states_at_the_fermi_level_per_eV_per_atom": 0.12, "mean_states_per_eV_per_atom_in_ranges_from_the_fermi_level": {"−1.5 to 0 eV": 0.41, "−0.3 to 0 eV": 0.13, "0 to 0.3 eV": 0.13, "0 to 1.5 eV": 0.26}, "shares_at_the_fermi_level_percent": {"Sn 5p": 41, "Sn 5s": 25, "V 3d": 17, "O 2p": 13, "the rest": 4}, "states_at_the_fermi_level_per_eV_per_atom_of_its_element": {"Sn 5s": 0.12, "Sn 5p": 0.2, "V 3d": 0.079, "O 2p": 0.031}}, "ground_state": {"method": "r²SCAN+U", "program": "our DFT code", "energy_above_hull_meV_per_atom": 110, "magnetic_order": "antiferromagnetic", "kind_of_order_is_decided_in_this_method": false}, "notes_on_the_results": {"notes": ["Within 1.5 eV of the Fermi level the density of states, per eV and atom and averaged over about 0.1 eV, is highest (0.94) at −1.10 eV. It stays above half of that from −1.28 to −0.68 eV. Within 1.5 eV of the Fermi level it is lowest (0.12) at the Fermi level.", "The remaining notes are on the crystal's structure and ground state.", "The crystal's relaxation began in space group R-3m with 4 atoms in the primitive cell, and didn't keep that symmetry.", "The magnetic order is undecided, since the lowest states are too close to rank with confidence.", "The electrons with a U may settle in several states, and this is the lowest that a search found in this cell.", "The crystal comes out as a metal with its U, which suits insulators: a U favours moments, and an order of charges or orbitals that would open a gap can be missed."]}, "run_times": {"this_property": ["Our DFT code, r²SCAN+U single point with density of states (8 atoms, 504 k-points, 2,860-point k-mesh for the density of states, spin-polarised): 21 s on 16 vCPUs (AMD EPYC)."]}}